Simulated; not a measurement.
{"formula": "Ca2Ga2Ge", "space_group": "C2/m", "property": "electric field gradients and quadrupole couplings", "method": {"name": "r²SCAN", "program": "dft", "known_error": "In our tests on 74 crystals, 83 quadrupole couplings of various elements lay typically 10% from the measured ones, and within 25% four times in five, though small ones can be far off."}, "notes": ["The gradients are for atoms at rest. Vzz is the tensor's principal value of largest size. A coupling is the size of eQVzz/h, for the isotope's tabulated quadrupole moment Q (Stone, IAEA, INDC(NDS)-0833, 2021). A site's number counts its element's sites in the structure's order."], "caution": "Some of these results are doubtful; see the notes after them.", "structure": {"cell": {"a": 10.598, "b": 4.58, "c": 10.625, "beta": 117.14}, "sites": [["Ca", "4i", -0.0004, 0, 0.1758], ["Ca", "4i", 0.1834, 0, 0.6071], ["Ga", "4i", 0.3546, 0, 0.9496], ["Ga", "4i", 0.4764, 0, 0.6096], ["Ge", "4i", 0.2849, 0, 0.1591]], "relaxed_in": "r²SCAN", "starting_structure": "a calculated one from the Alexandria database"}, "values": {"sites": {"Ca1": {"Vzz_1e21_V_per_m2": 0.96, "asymmetry": 0.38, "isotope": "43Ca", "quadrupole_coupling_size_MHz": 0.942, "highest_NQR_line_MHz": 0.199}, "Ca2": {"Vzz_1e21_V_per_m2": -1.22, "asymmetry": 0.14, "isotope": "43Ca", "quadrupole_coupling_size_MHz": 1.2, "highest_NQR_line_MHz": 0.257}, "Ga1": {"Vzz_1e21_V_per_m2": 2.31, "asymmetry": 0.85, "Vzz_axis": "along b", "isotope": "69Ga", "quadrupole_coupling_size_MHz": 9.55, "highest_NQR_line_MHz": 5.32}, "Ga2": {"Vzz_1e21_V_per_m2": 7.89, "asymmetry": 0.31, "Vzz_axis": "towards a neighbouring Ge", "isotope": "69Ga", "quadrupole_coupling_size_MHz": 32.6, "highest_NQR_line_MHz": 16.6}, "Ge": {"Vzz_1e21_V_per_m2": 4.41, "asymmetry": 0.52, "isotope": "73Ge", "quadrupole_coupling_size_MHz": 20.9, "highest_NQR_line_MHz": 3.4}}}, "ground_state": {"method": "r²SCAN", "program": "dft", "energy_above_hull_meV_per_atom": 131, "magnetic_order": "none"}, "notes_on_the_results": {"notes": ["By Löwdin's projections, Ga1's p orbital along the axis of Vzz holds 0.69 electrons, and the two across it 0.74 each on average; Ga2's p orbital along the axis of Vzz holds 0.68 electrons, and the two across it 0.94 each on average. These counts move charge from anions to cations, so they compare only between sites with like neighbours, and to about 0.03 electron. In our tests such counts followed large changes of a gradient, but not always those of about 10%.", "At Ca1, Ca2 and Ge, a coarser mesh of k-points may change the gradient by up to a quarter, or by 0.04 × 10²¹ V/m² where it is small.", "Where the asymmetry is near 1, Vzz's sign and axis say little."]}, "run_times": {"this_property": ["r²SCAN single point with electric field gradients, 2 runs (10 atoms): 16 s (960 k-points) and 51 s (1,920 k-points) on 16 vCPUs.", "r²SCAN single point (10 atoms, 450 k-points): 20 s on 16 vCPUs (Intel Xeon).", "Together these used 23 vCPU-minutes."]}}